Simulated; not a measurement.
{"formula": "CsCeCdSe3", "space_group": "Cmcm", "property": "magnetic order and moments", "units": {"net spin moment": "μB per formula unit", "spin moment of Ce": "μB"}, "notes": ["An atom's calculated moment is the spin within a sphere whose radius is about 0.4 of its shortest bond. That isn't what is measured: in an ionic crystal it leaves out part of the ion's spin, a tenth in one test. So no difference from a measured moment is worked out.", "The measured volume is a single paper's, mostly at room temperature, and other papers' can differ from it by 1 or 2%.", "A ground state's magnetic order is among collinear orders.", "A ground state's net spin moment is of the spins alone.", "A ground state's spin moment of Ce is of the spin within an atomic sphere.", "A hybrid's magnetic order is among a few collinear orders from r²SCAN's search.", "The starting structure is a measured one from the Crystallography Open Database, with 12 atoms in the primitive cell.", "Each ground state has the lowest of a few collinear magnetic orders, which needn't be the real crystal's.", "A method without structure_from relaxed the crystal itself. Its time sums all of its runs on this crystal, with any search of magnetic orders. A method with structure_from starts from that ground state, whose runs its time leaves out, and so does one with relaxed_again_from, which then relaxes the crystal by its own method. Runs on elements and free atoms, which many crystals share, are mostly left out too. Machines differ, so like runs' times can differ severalfold. K-points are counted before symmetry."], "notes_on_several_methods": [{"methods": ["LDA", "AM05", "PBEsol", "r²SCAN in VASP 6.6.1"], "note": "The ground state's runs didn't search the filling of the open d or f shell, so a state of lower energy, perhaps with a gap, may have been missed."}], "calculated": {"the local density approximation": [{"method": "LDA", "program": "our DFT code", "qualified_as": {"magnetic order": "undecided"}, "values": {"magnetic order": "ferromagnetic", "net spin moment": 1.0, "spin moment of Ce": 0.94}, "volume_above_measured_percent": -7.4, "vCPU_hours": 15, "longest_run": "Our DFT code, LDA single point (12 atoms, 160 k-points, spin-polarised, light settings): 5.2 min on 4 vCPUs (Intel Xeon)"}], "GGAs": [{"method": "AM05", "program": "VASP 6.6.1", "qualified_as": {"magnetic order": "undecided"}, "values": {"magnetic order": "ferromagnetic", "net spin moment": 1.0, "spin moment of Ce": 0.96}, "volume_above_measured_percent": 1.1}, {"method": "BLYP", "program": "our DFT code", "qualified_as": {"magnetic order": "undecided", "net spin moment": "in its own antiferromagnetic order"}, "values": {"magnetic order": "antiferromagnetic", "net spin moment": 0.0, "spin moment of Ce": 1.02}, "volume_above_measured_percent": 14.6, "vCPU_hours": 3.4, "longest_run": "Our DFT code, BLYP single point with band energies (24 atoms, 48 k-points, bands at 80 k-points, spin-polarised): 3.1 min on 16 vCPUs (AMD EPYC)"}, {"method": "PBE", "program": "VASP 6.6.1", "qualified_as": {"magnetic order": "undecided", "net spin moment": "in its own antiferromagnetic order"}, "caution": "Some of these results are doubtful; see the notes after them.", "values": {"magnetic order": "antiferromagnetic", "net spin moment": 0.0, "spin moment of Ce": 0.99}, "volume_above_measured_percent": 5.9, "notes_on_the_results": {"notes": ["In our runs on such 4f spins, the parallel order and the best opposed one mostly lie within a few meV, so a difference this large probably comes from another filling of the 4f orbitals. It isn't counted as a coupling of the spins, and the order is in doubt."]}}, {"method": "PBE", "program": "our DFT code", "qualified_as": {"magnetic order": "undecided"}, "values": {"magnetic order": "ferromagnetic", "net spin moment": 1.0, "spin moment of Ce": 1.0}, "volume_above_measured_percent": 5.9, "vCPU_hours": 4.7, "longest_run": "Our DFT code, PBE single point, with its SCF unconverged (24 atoms, 24 k-points, spin-polarised, light settings): 6.7 min on 4 vCPUs (AMD EPYC)"}, {"method": "PBEsol", "program": "our DFT code", "qualified_as": {"magnetic order": "undecided"}, "values": {"magnetic order": "ferromagnetic", "net spin moment": 1.0, "spin moment of Ce": 0.97}, "volume_above_measured_percent": -2.1, "vCPU_hours": 11, "longest_run": "Our DFT code, PBEsol single point (24 atoms, 160 k-points, spin-polarised): 5.9 min on 16 vCPUs (AMD EPYC)"}, {"method": "PBEsol", "program": "VASP 6.6.1", "qualified_as": {"magnetic order": "undecided"}, "values": {"magnetic order": "ferromagnetic", "net spin moment": 1.0, "spin moment of Ce": 0.96}, "volume_above_measured_percent": -2.2}, {"method": "revPBE", "program": "our DFT code", "qualified_as": {"magnetic order": "undecided", "net spin moment": "in its own antiferromagnetic order"}, "values": {"magnetic order": "antiferromagnetic", "net spin moment": 0.0, "spin moment of Ce": 1.01}, "volume_above_measured_percent": 11.8, "vCPU_hours": 4.0, "longest_run": "Our DFT code, revPBE single point (12 atoms, 128 k-points, spin-polarised): 4.5 min on 4 vCPUs (Intel Xeon)"}, {"method": "RPBE", "program": "our DFT code", "qualified_as": {"magnetic order": "undecided", "net spin moment": "in its own antiferromagnetic order"}, "values": {"magnetic order": "antiferromagnetic", "net spin moment": 0.0, "spin moment of Ce": 1.01}, "volume_above_measured_percent": 13.5, "vCPU_hours": 3.7, "longest_run": "Our DFT code, RPBE single point (12 atoms, 128 k-points, spin-polarised): 3.0 min on 4 vCPUs (Intel Xeon)"}], "GGAs with dispersion forces": [{"method": "BEEF-vdW", "program": "VASP 6.6.1", "qualified_as": {"magnetic order": "undecided", "net spin moment": "in its own antiferromagnetic order"}, "caution": "Some of these results are doubtful; see the notes after them.", "values": {"magnetic order": "antiferromagnetic", "net spin moment": 0.0, "spin moment of Ce": 1.03}, "volume_above_measured_percent": 7.9, "notes_on_the_results": {"notes": ["The order that is lowest in the list has no final run to set against this one, so the pattern of the opposed spins is in doubt."]}}, {"method": "optB86b-vdW", "program": "VASP 6.6.1", "qualified_as": {"magnetic order": "undecided"}, "values": {"magnetic order": "ferromagnetic", "net spin moment": 1.0, "spin moment of Ce": 0.99}, "volume_above_measured_percent": -1.1}, {"method": "optB88-vdW", "program": "VASP 6.6.1", "qualified_as": {"magnetic order": "undecided", "net spin moment": "in its own antiferromagnetic order"}, "caution": "Some of these results are doubtful; see the notes after them.", "values": {"magnetic order": "antiferromagnetic", "net spin moment": 0.0, "spin moment of Ce": 1.0}, "volume_above_measured_percent": 0.6, "notes_on_the_results": {"notes": ["The order that is lowest in the list has no final run to set against this one, so the pattern of the opposed spins is in doubt.", "In our runs on such 4f spins, the parallel order and the best opposed one mostly lie within a few meV, so a difference this large probably comes from another filling of the 4f orbitals. It isn't counted as a coupling of the spins, and the order is in doubt."]}}, {"method": "PBE+D3", "program": "our DFT code", "qualified_as": {"magnetic order": "undecided"}, "values": {"magnetic order": "ferromagnetic", "net spin moment": 1.0, "spin moment of Ce": 0.99}, "volume_above_measured_percent": -1.0, "vCPU_hours": 5.4, "longest_run": "Our DFT code, PBE+D3 single point (24 atoms, 24 k-points, spin-polarised, light settings): 4.7 min on 4 vCPUs (Intel Xeon)"}, {"method": "rev-vdW-DF2", "program": "VASP 6.6.1", "qualified_as": {"magnetic order": "undecided"}, "values": {"magnetic order": "ferromagnetic", "net spin moment": 1.0, "spin moment of Ce": 0.99}, "volume_above_measured_percent": -0.4}, {"method": "revPBE+D3", "program": "our DFT code", "qualified_as": {"magnetic order": "undecided"}, "values": {"magnetic order": "ferromagnetic", "net spin moment": 1.0, "spin moment of Ce": 0.99}, "volume_above_measured_percent": -1.3, "vCPU_hours": 5.2, "longest_run": "Our DFT code, revPBE+D3 single point, with its SCF unconverged (12 atoms, 160 k-points, spin-polarised): 8.4 min on 4 vCPUs (Intel Xeon)"}, {"method": "rVV10", "program": "VASP 6.6.1", "qualified_as": {"magnetic order": "undecided", "net spin moment": "in its own antiferromagnetic order"}, "caution": "Some of these results are doubtful; see the notes after them.", "values": {"magnetic order": "antiferromagnetic", "net spin moment": 0.0, "spin moment of Ce": 0.99}, "volume_above_measured_percent": 1.9, "notes_on_the_results": {"notes": ["In our runs on such 4f spins, the parallel order and the best opposed one mostly lie within a few meV, so a difference this large probably comes from another filling of the 4f orbitals. It isn't counted as a coupling of the spins, and the order is in doubt."]}}, {"method": "vdW-DF-cx", "program": "VASP 6.6.1", "qualified_as": {"magnetic order": "undecided"}, "values": {"magnetic order": "ferromagnetic", "net spin moment": 1.0, "spin moment of Ce": 0.98}, "volume_above_measured_percent": -2.4}, {"method": "vdW-DF2", "program": "VASP 6.6.1", "qualified_as": {"magnetic order": "undecided", "net spin moment": "in its own antiferromagnetic order"}, "caution": "Some of these results are doubtful; see the notes after them.", "values": {"magnetic order": "antiferromagnetic", "net spin moment": 0.0, "spin moment of Ce": 1.02}, "volume_above_measured_percent": 11.0, "notes_on_the_results": {"notes": ["The order that is lowest in the list has no final run to set against this one, so the pattern of the opposed spins is in doubt."]}}, {"method": "vdW-DF3-opt2", "program": "VASP 6.6.1", "qualified_as": {"magnetic order": "undecided"}, "values": {"magnetic order": "ferromagnetic", "net spin moment": 1.0, "spin moment of Ce": 0.99}, "volume_above_measured_percent": -1.5}], "meta-GGAs": [{"method": "revTPSS", "program": "VASP 6.6.1", "qualified_as": {"magnetic order": "undecided"}, "caution": "Some of these results are doubtful; see the notes after them.", "values": {"magnetic order": "ferromagnetic", "net spin moment": 1.0, "spin moment of Ce": 0.99}, "volume_above_measured_percent": 2.6, "notes_on_the_results": {"notes": ["The rougher runs and the final ones disagree by far more than their k-points explain, so they probably reached different fillings of the orbitals. So the differences from parallel spins in the list aren't couplings of the spins and aren't counted as such, and the order is in doubt."]}}, {"method": "r²SCAN", "program": "our DFT code", "qualified_as": {"net spin moment": "in its own antiferromagnetic order"}, "values": {"magnetic order": "antiferromagnetic", "net spin moment": 0.0, "spin moment of Ce": 1.02}, "volume_above_measured_percent": 3.5, "vCPU_hours": 5.5, "longest_run": "Our DFT code, r²SCAN single point with band energies (24 atoms, 72 k-points, bands at 62 k-points, spin-polarised): 3.2 min on 16 vCPUs (AMD EPYC)"}, {"method": "r²SCAN", "program": "VASP 6.6.1", "qualified_as": {"magnetic order": "undecided"}, "caution": "Some of these results are doubtful; see the notes after them.", "values": {"magnetic order": "ferromagnetic", "net spin moment": 1.0, "spin moment of Ce": 0.99}, "volume_above_measured_percent": 3.0, "notes_on_the_results": {"notes": ["An earlier run with moments ended about 36 meV per atom below this state, in a state of the electrons that the final runs didn't find again. So the energy here is probably too high by about that, and the differences between the orders are in doubt and aren't counted as couplings."]}}, {"method": "r²SCAN+D3", "program": "our DFT code", "qualified_as": {"net spin moment": "in its own antiferromagnetic order"}, "values": {"magnetic order": "antiferromagnetic", "net spin moment": 0.0, "spin moment of Ce": 1.02}, "volume_above_measured_percent": 0.4, "vCPU_hours": 4.6, "longest_run": "Our DFT code, r²SCAN+D3 single point with band energies (24 atoms, 72 k-points, bands at 62 k-points, spin-polarised): 3.4 min on 16 vCPUs (Intel Xeon)"}, {"method": "r²SCAN+D4", "program": "our DFT code", "qualified_as": {"net spin moment": "in its own antiferromagnetic order"}, "values": {"magnetic order": "antiferromagnetic", "net spin moment": 0.0, "spin moment of Ce": 1.02}, "volume_above_measured_percent": 1.6, "vCPU_hours": 3.8, "longest_run": "Our DFT code, r²SCAN+D4 single point with band energies (24 atoms, 72 k-points, bands at 62 k-points, spin-polarised): 1.9 min on 16 vCPUs (AMD EPYC)"}, {"method": "r²SCAN+rVV10", "program": "our DFT code", "qualified_as": {"net spin moment": "in its own antiferromagnetic order"}, "values": {"magnetic order": "antiferromagnetic", "net spin moment": 0.0, "spin moment of Ce": 1.02}, "volume_above_measured_percent": -0.2, "vCPU_hours": 5.5, "longest_run": "Our DFT code, r²SCAN+rVV10 single point with band energies (24 atoms, 72 k-points, bands at 21 k-points, spin-polarised): 3.0 min on 16 vCPUs (AMD EPYC)"}, {"method": "SCAN", "program": "VASP 6.6.1", "qualified_as": {"magnetic order": "undecided", "net spin moment": "in its own antiferromagnetic order"}, "values": {"magnetic order": "antiferromagnetic", "net spin moment": 0.0, "spin moment of Ce": 0.99}, "volume_above_measured_percent": 2.3}], "hybrid functionals": [{"method": "B3LYP", "program": "our DFT code", "qualified_as": {"magnetic order": "undecided", "net spin moment": "in its own antiferromagnetic order"}, "values": {"magnetic order": "antiferromagnetic", "net spin moment": 0.0, "spin moment of Ce": 1.0}, "volume_above_measured_percent": 11.0, "vCPU_hours": 76, "longest_run": "Our DFT code, B3LYP relaxation (24 atoms, 8 k-points, spin-polarised, 6 steps): 57 min on 32 vCPUs (Intel Xeon)"}, {"method": "HSE06", "program": "our DFT code", "qualified_as": {"magnetic order": "undecided", "net spin moment": "in its own antiferromagnetic order"}, "values": {"magnetic order": "antiferromagnetic", "net spin moment": 0.0, "spin moment of Ce": 1.0}, "volume_above_measured_percent": 4.8, "vCPU_hours": 65, "longest_run": "Our DFT code, HSE06 relaxation (24 atoms, 8 k-points, spin-polarised, 5 steps): 64 min on 32 vCPUs (Intel Xeon)"}, {"method": "HSE06+D3", "program": "our DFT code", "qualified_as": {"magnetic order": "undecided", "net spin moment": "in its own antiferromagnetic order"}, "values": {"magnetic order": "antiferromagnetic", "net spin moment": 0.0, "spin moment of Ce": 0.99}, "volume_above_measured_percent": -4.5, "vCPU_hours": 86, "longest_run": "Our DFT code, HSE06+D3 relaxation (24 atoms, 8 k-points, spin-polarised, 6 steps): 79 min on 32 vCPUs (Intel Xeon)"}, {"method": "HSEsol", "program": "our DFT code", "qualified_as": {"magnetic order": "undecided", "net spin moment": "in its own antiferromagnetic order"}, "values": {"magnetic order": "antiferromagnetic", "net spin moment": 0.0, "spin moment of Ce": 0.99}, "volume_above_measured_percent": -0.5, "vCPU_hours": 77, "longest_run": "Our DFT code, HSEsol relaxation (24 atoms, 8 k-points, spin-polarised, 6 steps): 78 min on 32 vCPUs (Intel Xeon)"}, {"method": "PBE0", "program": "our DFT code", "qualified_as": {"magnetic order": "undecided", "net spin moment": "in its own antiferromagnetic order"}, "values": {"magnetic order": "antiferromagnetic", "net spin moment": 0.0, "spin moment of Ce": 1.0}, "volume_above_measured_percent": 4.5, "vCPU_hours": 57, "longest_run": "Our DFT code, PBE0 relaxation (24 atoms, 8 k-points, spin-polarised, 5 steps): 44 min on 32 vCPUs (AMD EPYC)"}, {"method": "r²SCAN0", "program": "our DFT code", "qualified_as": {"magnetic order": "undecided", "net spin moment": "in its own antiferromagnetic order"}, "values": {"magnetic order": "antiferromagnetic", "net spin moment": 0.0, "spin moment of Ce": 1.01}, "volume_above_measured_percent": 3.3, "vCPU_hours": 63, "longest_run": "Our DFT code, r²SCAN0 relaxation (24 atoms, 8 k-points, spin-polarised, 4 steps): 62 min on 32 vCPUs (Intel Xeon)"}, {"method": "r²SCANh", "program": "our DFT code", "qualified_as": {"magnetic order": "undecided", "net spin moment": "in its own antiferromagnetic order"}, "values": {"magnetic order": "antiferromagnetic", "net spin moment": 0.0, "spin moment of Ce": 1.02}, "volume_above_measured_percent": 3.5, "vCPU_hours": 49, "longest_run": "Our DFT code, r²SCANh relaxation (24 atoms, 8 k-points, spin-polarised, 4 steps): 31 min on 32 vCPUs (Intel Xeon)"}]}, "without_a_value": [{"methods": ["LAK in VASP", "MS2 in VASP"], "why": "It gave no result. The electrons settled in another state when the bands were calculated."}, {"methods": ["r²SCAN in ABINIT"], "why": "Our set-up doesn't run it."}, {"methods": ["r²SCAN-L in VASP"], "why": "It gave no result. The electrons did not reach self-consistency."}, {"methods": ["OFR2 in VASP"], "why": "Our set-up doesn't run it."}, {"methods": ["linear response for U and V", "linear response for U and V in r²SCAN"], "why": "Our set-up doesn't run it: Linear response is set up here to give a U to the d shells of Sc to Cu, Y to Ag and Hf to Au, and this crystal has none of those."}]}